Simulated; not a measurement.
{"material": "amorphous C₄₀Si₃₈N₂₂ at 2.234 g/cm³", "nominal_atomic_percent": {"C": 40.0, "N": 22.0, "Si": 38.0}, "how_its_cells_were_made": "Learned potentials (NEPs) cooled 6 melts of about 100 atoms (starting temperature 3500 to 3900 K) at 7.7 to 34 K/ps, at the stated density. Of several coolings of each, the amorphous one of lowest energy was annealed by the learned potential PET-MAD. The amorphous ones were 6 from NEP89. VASP, in r²SCAN+rVV10 without spin, then relaxed each glass's atoms at 0 K. Springs hindered gas molecules from forming while it was hot. The density is an input. So fast a quench leaves far more dangling bonds than a real film has, and the composition may really crystallise or unmix.", "cell": "Number 4 of 6. One cell's values scatter about the glass's.", "atoms_in_the_cell": {"C": 40, "N": 22, "Si": 38}, "structure": {"method": "A learned potential's quench, last relaxed in r²SCAN+rVV10 by our DFT code.", "cubic_cell_side_angstrom": 11.132, "positions_angstrom": {"C": [[8.64, 8.2, 4.62], [10.85, 2.41, 4.2], [4.03, 8.93, 2.91], [7.44, 1.05, 1.14], [5.91, 9.33, 0.43], [8.95, 7.07, 7.09], [4.46, 3.0, 7.45], [5.82, 3.57, 0.67], [2.66, 10.46, 8.33], [7.41, 1.84, 11.13], [1.85, 2.55, 10.64], [4.82, 7.82, 3.28], [0.86, 8.16, 5.34], [3.14, 0.29, 1.22], [8.02, 1.41, 9.91], [5.27, 7.63, 4.62], [0.85, 5.29, 9.94], [4.19, 1.82, 7.22], [7.15, 3.89, 9.77], [4.83, 4.0, 1.35], [7.83, 1.32, 2.5], [6.46, 6.56, 8.4], [1.18, 8.9, 6.44], [0.9, 6.13, 2.0], [9.61, 2.14, 4.6], [1.15, 5.65, 3.26], [8.3, 0.12, 3.1], [9.81, 6.08, 7.53], [2.08, 3.36, 0.59], [8.2, 10.1, 10.12], [1.69, 3.81, 6.91], [8.24, 8.79, 9.7], [0.96, 2.46, 3.84], [3.48, 10.64, 9.61], [6.83, 3.17, 10.94], [3.37, 1.18, 2.25], [8.57, 6.93, 5.55], [6.07, 5.83, 7.11], [8.3, 0.17, 9.36], [6.63, 8.68, 6.7]], "N": [[10.73, 10.66, 4.89], [8.77, 2.25, 7.38], [10.78, 0.01, 7.78], [10.05, 3.68, 9.39], [6.09, 6.31, 0.03], [1.77, 10.33, 3.65], [1.76, 8.8, 0.8], [3.55, 0.87, 3.62], [8.4, 10.97, 6.13], [4.08, 10.24, 5.67], [10.72, 7.96, 11.1], [1.84, 0.69, 5.97], [5.28, 7.0, 2.2], [3.1, 5.98, 0.22], [3.83, 5.77, 8.75], [1.18, 3.29, 7.82], [10.65, 8.71, 2.67], [1.95, 7.8, 9.26], [8.8, 6.09, 10.23], [8.15, 10.08, 2.43], [8.21, 7.73, 1.39], [3.96, 8.06, 7.36]], "Si": [[8.9, 8.53, 2.84], [1.86, 0.87, 4.25], [0.88, 10.83, 9.13], [10.15, 5.46, 9.31], [8.75, 3.22, 5.9], [4.65, 9.32, 10.25], [7.09, 5.69, 9.9], [4.51, 4.87, 7.41], [0.44, 7.89, 1.49], [7.64, 8.01, 8.11], [4.68, 5.88, 0.97], [0.9, 6.32, 5.01], [2.53, 0.75, 10.65], [0.54, 10.71, 6.36], [2.48, 6.2, 9.68], [0.64, 3.49, 9.52], [3.51, 10.24, 4.02], [4.89, 8.75, 6.09], [3.24, 9.53, 1.34], [0.96, 8.77, 10.33], [4.77, 7.32, 8.73], [2.68, 4.9, 5.78], [7.85, 9.41, 5.68], [6.46, 7.66, 1.07], [9.07, 0.5, 7.64], [8.54, 2.92, 8.98], [9.27, 0.34, 4.69], [7.43, 10.37, 0.79], [6.62, 6.87, 5.69], [8.24, 3.02, 3.31], [2.07, 4.0, 3.67], [2.42, 8.67, 7.82], [0.37, 9.38, 4.01], [3.3, 3.03, 1.93], [3.29, 0.24, 6.8], [9.04, 7.64, 10.94], [9.84, 5.45, 5.77], [1.56, 5.16, 0.56]]}}, "density": {"method": "It's an input.", "g_per_cm3": 2.23}, "pressure": {"method": "The static pressure at that density, in r²SCAN+rVV10 by our DFT code.", "known_error": "It was within 1.5 GPa of VASP's in 19 films. It depends on the quench, and isn't a prediction of a deposited film's stress.", "gpa": -2.9}, "thermal_conductivity": {"method": "Calculated by the harmonic theory of Allen and Feldman, in r²SCAN+rVV10 without spin, by our plane-wave PAW DFT code. That relaxed the cell's atoms again at its volume, to 0.003 eV/Å, and found its force constants by perturbation theory, at 500 eV and the k-point (¼, ¼, ¼). They were interpolated to 4×4×4 wavevectors. The long-ranged forces of the Born charges are left out in this cell, where the filled and empty levels at that k-point, which may be a defect's, lie within 0.5 eV, and the levels there are smeared by 0.05 eV. A mode's diffusivity sums its couplings to the others by the heat flux, and we gave that sum's delta function a Gaussian's standard deviation of 1.7 meV, which is four spacings of the lower half of the modes. The modes have Bose–Einstein statistics, and the structure is frozen at every temperature. Anharmonicity, the long free paths of sound waves, any electrons' heat and a film's interfaces are left out.", "known_error": "It failed its check, and can read far too low. For 17 films of silicon nitride, silicon and carbon at room temperature, it gave a median 0.7 of the measured value, and 0.4 to 1.0 for eight in ten. It told them apart no better than one constant does. Hydrogenated silicon came out at a third of the measured value, and a bulk diamond-like carbon at under a tenth. Three carbon films read 0.8 to 1.5 at room temperature, and 0.4 to 0.9 at 100 K.", "cautions": ["Some of these results are doubtful; see the notes after them."], "at_300_k_w_per_m_k": 1.02, "along_x_y_and_z_at_300_k_w_per_m_k": [0.797, 1.08, 1.19], "by_temperature_w_per_m_k": {"100 K": 0.419, "150 K": 0.655, "200 K": 0.825, "250 K": 0.942, "300 K": 1.02, "400 K": 1.12, "500 K": 1.18, "600 K": 1.21}, "notes_on_the_results": {"cautions": ["In this cell, halving or doubling the Gaussian changes the value at 100 K by 14%."]}}, "notes_on_the_results": {"remarks": ["The cells that count have small voids, as 2% of their volume lies over 2.5 Å from any atom."]}, "run_times": ["r²SCAN+rVV10 relaxation, perturbation theory and Allen–Feldman sums in our DFT code (100 atoms): 598 s on 16 vCPUs (AMD EPYC)."]}